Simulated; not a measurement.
{"formula": "BaTiCuAs2", "space_group": "I-4m2", "property": "relaxed structure and formation energy", "method": {"name": "r²SCAN", "program": "dft", "known_error": "On compounds other than oxides and halides in our tests, it missed measured formation enthalpies by 0.06 eV per atom and volumes by 1.6% on average. Its competing phases and elements may have used any of our builds. Put on one zero, their energies agreed within 0.13 meV per atom in nine of ten, but about one magnetic run in fifty ended in another state."}, "notes": ["A learned potential took the relaxation's first steps, and DFT finished it. No distortion of lower symmetry was looked for, except any that an order of spins or orbitals brings, so the crystal may be unstable against one.", "The hull is built from a list of measured and predicted phases of these elements, in the same method. Most of those were relaxed by a learned potential and then loosely by DFT, which in a few left the potential's cell as it was.", "In our tests the cohesive energies of 22 transition metals missed by 0.4 eV per atom on average, and a compound carries its elements' errors in proportion.", "The states at the Fermi level are averaged over about 0.1 eV.", "Our list of phases has no other structure of this formula, so none was compared.", "r²SCAN can give a metal moments that are too large, or that the real one lacks, and can choose the wrong order."], "caution": "Some of these results are doubtful; see the notes after them.", "structure": {"cell": {"a": 4.083, "c": 13.544}, "sites": [["Ba", "2a", 0, 0, 0], ["Ti", "2c", 0, 0.5, 0.25], ["Cu", "2d", 0, 0.5, 0.75], ["As", "4e", 0, 0, 0.3575]], "relaxed_in": "r²SCAN", "before_relaxation": {"source": "a calculated one from the Alexandria database", "space_group": "I-4m2", "cell": {"a": 4.108, "c": 13.559}, "sites": [["Ba", "2a", 0, 0, 0], ["Ti", "2c", 0, 0.5, 0.25], ["Cu", "2d", 0, 0.5, 0.75], ["As", "4e", 0, 0, 0.3582]]}}, "values": {"formation_energy_eV_per_atom": -0.966, "energy_above_hull_meV_per_atom": 0, "cohesive_energy_eV_per_atom": 4.24, "band_gap_eV": 0.0, "states_at_fermi_level_per_eV_per_atom": 0.59, "unenhanced_sommerfeld_coefficient_mJ_per_K2_per_mol_of_atoms": 1.4, "density_g_per_cm3": 5.86, "volume_Å3_per_atom": 22.58, "magnetic_order": "ferromagnetic", "kind_of_order_is_decided_in_this_method": false, "net_moment_μB_per_formula_unit": 0.82, "dimensions_of_bonding": 3, "is_polar": false, "nearest_neighbours_Å": {"Cu–As": 2.51, "Ti–As": 2.51, "Ba–As": 3.47}, "neighbours": {"Ba": "8 As at 3.47 Å [BaAs₈ cube]", "Ti": "4 As at 2.51 Å and 4 Cu at 2.89 Å [TiAs₄ tetrahedron]", "Cu": "4 As at 2.51 Å and 4 Ti at 2.89 Å [CuAs₄ tetrahedron]", "As": "2 Ti at 2.51 Å, 2 Cu at 2.51 Å and 4 Ba at 3.47 Å"}, "shortest_distances_of_other_pairs_Å": {"Ba–Ti": 3.95, "Ba–Cu": 3.95}, "lowest_mixture_of_other_formulas": [{"formula": "BaCuAs", "space_group": "P6_3/mmc", "share_of_atoms": 0.6, "formation_energy_eV_per_atom": -0.905, "structure_is_from": "the Materials Project"}, {"formula": "TiAs", "space_group": "P6_3/mmc", "share_of_atoms": 0.4, "formation_energy_eV_per_atom": -1.06, "structure_is_from": "the Materials Project"}], "energy_above_that_mixture_meV_per_atom": 0}, "notes_on_the_results": {"notes": ["Another state ties with parallel spins, which are shown by convention.", "Through its 8 As, Ba shares faces with 4 Ba, edges with 4 Ba, 4 Ti and 4 Cu, and corners with 8 Ti and 8 Cu. Through its 4 As, Ti shares edges with 4 Ba and 4 Cu, and corners with 8 Ba and 4 Ti (Ti–As–Ti 109°). Through its 4 As, Cu shares edges with 4 Ba and 4 Ti, and corners with 8 Ba and 4 Cu (Cu–As–Cu 109°).", "The formation energy is relative to bcc Ba, ω-Ti (lower in r²SCAN than its usual form), fcc Cu and black As (not its usual form).", "The magnetic order is undecided, since the lowest states are too close to rank with confidence."]}, "run_times": {"relaxation_and_ground_state": ["The learned potential PET-MAD, first guess at the structure, which DFT may not use (5 atoms): 11 s on 4 vCPUs (Intel Xeon).", "r²SCAN single point, 8 runs: from 9 s (5 atoms, 400 k-points, light settings) to 33 s (5 atoms, 784 k-points, spin-polarised) on 4 vCPUs (AMD EPYC), summing to 2.6 min.", "r²SCAN single point, 4 runs (spin-polarised): from 13 s (10 atoms, 392 k-points) to 42 s (20 atoms, 144 k-points, light settings) on 16 vCPUs (AMD EPYC), summing to 1.9 min.", "r²SCAN relaxation (5 atoms, 400 k-points, spin-polarised, 5 steps): 13 s on 16 vCPUs (AMD EPYC).", "r²SCAN single point (10 atoms, 200 k-points, spin-polarised, light settings): 88 s on 4 vCPUs (AMD EPYC).", "r²SCAN single point with band energies (5 atoms, 784 k-points, bands at 184 k-points, spin-polarised): 17 s on 16 vCPUs (AMD EPYC).", "Together these used 55 vCPU-minutes."]}}